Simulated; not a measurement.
{"formula": "B2SO6", "space_group": "Ibam", "property": "effective masses", "method": {"name": "r²SCAN without spin–orbit coupling or phonons, as the bare bands' conductivity masses, averaged over each edge's carriers at 300 K", "program": "The DFT code and BoltzTraP2 26.3.1", "known_error": "In our tests against HSE06 with spin–orbit coupling, r²SCAN's mean masses were 8% off for the electrons of 12 semiconductors and 13% off for the holes of nine, which were mostly too light."}, "notes": ["A carrier's mass is the harmonic mean over directions.", "The distance to the next band is the least at one k-point, among the states within 0.1 eV of the edge.", "The remaining notes are on the crystal's structure and ground state.", "The gap in r²SCAN is typically 20 to 30% too narrow, by our tests."], "structure": {"cell": {"a": 4.415, "b": 9.622, "c": 8.169}, "sites": [["B", "8j", 0.1111, 0.1844, 0], ["S", "4a", 0, 0, 0.25], ["O", "8j", 0.1998, 0.7979, 0], ["O", "16k", 0.2054, 0.0861, 0.1488]], "relaxed_in": "r²SCAN", "starting_structure": "a calculated one from the Alexandria database"}, "values": {"electron_mass_mₑ": 0.7, "electron_masses_by_direction_mₑ": {"along c": 0.5, "along b": 0.69, "along a": 1.2}, "electron_density_of_states_mass_mₑ": 0.72, "effective_density_of_conduction_states_at_300_K_per_cm3": 1.5e+19, "conduction_bottom_at": "Γ", "distance_to_the_next_conduction_band_eV": 0.63, "hole_mass_mₑ": 2.7, "hole_masses_by_direction_mₑ": {"along c": 2.1, "along a": 2.7, "along b": 3.9}, "hole_density_of_states_mass_mₑ": 2.7, "effective_density_of_valence_states_at_300_K_per_cm3": 1.1e+20, "valence_top_at": "Γ", "distance_to_the_next_valence_band_eV": 0.26}, "ground_state": {"method": "r²SCAN", "program": "dft", "energy_above_hull_meV_per_atom": 34, "magnetic_order": "none"}, "run_times": {"this_property": ["r²SCAN single point with band energies, 5 runs (18 atoms, 72 k-points): from 7 s (bands at 72 k-points) to 17 s (bands at 320 k-points) on 16 vCPUs, summing to 56 s.", "BoltzTraP2, band interpolation and Boltzmann transport (18 atoms, 6 bands, 463 irreducible k-points): 6 s on 4 vCPUs (AMD EPYC).", "Together these used 15 vCPU-minutes."]}}